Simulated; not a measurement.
{"formula": "Na2CoS2", "space_group": "Ibam", "property": "Bader charges", "method": {"name": "r²SCAN, with Bader's analysis of the density", "program": "our DFT code", "known_error": "In our tests on over 100 crystals, our DFT code's and VASP's mean charges of an element differed by 0.01 e in the median, and by about 0.3 e at most, in perchlorates, where our DFT code's match a calculation with all the electrons."}, "notes": ["A Bader charge is not an oxidation state: in a salt it's usually smaller, and in an alloy it also counts how the atoms share the space.", "Our own script averages the atoms' charges, and gives any maximum of the density on a bond between two like atoms of a non-metal or metalloid to those atoms.", "The remaining notes are on the crystal's structure and ground state.", "r²SCAN can choose the wrong magnetic order, or give one to a crystal that really has none."], "caution": "The crystal's structure or ground state is in some doubt; see the notes after the results.", "structure": {"cell": {"a": 6.284, "b": 11.207, "c": 5.743}, "sites": [["Na", "8j", 0.1557, 0.3563, 0], ["Co", "4a", 0, 0, 0.25], ["S", "8j", 0.2079, 0.1096, 0]], "relaxed_in": "r²SCAN", "starting_structure": "a calculated one from the Materials Project"}, "values": {"mean_charges_e": {"Na": 0.86, "Co": 0.8, "S": -1.26}, "mean_basin_volumes_Å3": {"Na": 9.8, "Co": 12.3, "S": 34.6}}, "ground_state": {"method": "r²SCAN", "program": "our DFT code", "energy_above_hull_meV_per_atom": 1, "magnetic_order": "antiferromagnetic"}, "notes_on_the_results": {"notes": ["The remaining notes are on the crystal's structure and ground state.", "Without a U, the gap in r²SCAN of a compound with moments on an open d shell can be several times too narrow."]}, "run_times": {"this_property": ["Our DFT code, r²SCAN single point with Bader charges (10 atoms, 200 k-points, spin-polarised): 57 s on 4 vCPUs (AMD EPYC)."]}}